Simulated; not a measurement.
{"material": "amorphous Si₃₈Al₃₇Ca₂₅ oxide", "family": "silicate glasses and oxynitrides", "design": {"base": "Al", "second": "Si", "second_percent": 38, "third": "Ca", "third_percent": 25, "fourth": null, "fourth_percent": 0, "nitrogen": 0}, "nominal_atomic_percent": {"Al": 14.42, "Ca": 9.75, "O": 61.01, "Si": 14.81}, "method": "The learned potential PET-MAD-S 1.6 cooled 6 melts of about 100 atoms (starting temperature 4100 to 4300 K) at 90 to 94 K/ps, with its pressure corrected to DFT's, to 45% of their starting temperature, and then to 300 K in a few ps. r²SCAN+rVV10 then relaxed each glass's atoms and volume at 0 K. Springs kept the hot anions from pairing. So fast a quench leaves more disorder than a real glass has, and the composition may really crystallise or unmix. VASP then calculated the cells in r²SCAN+rVV10 at one k-point, without spin. A learned potential proposes how the ions follow a strain or a field, and directions in which it slides are pinned. That can leave one cell's modulus a fifth too high. The moduli are Voigt's averages, an upper bound. Neighbours are counted within 1.32 times the cation's usual distance to its three nearest anions, and their means are over the cations. The mean bond length averages each kind of bond's median. The formation energy is from the elements' crystals and molecules, with no correction. The electrons' responses are plain r²SCAN's. The spectrum is of independent electrons on a finer mesh, with the empty bands raised by HSE06's shift. Tauc's line is fitted where α is 30,000 to 200,000 per cm, and no gap is given where it ends well below the cells' lowest transitions. The index is at 633 nm, from ε∞ in a finite field, with that spectrum's dispersion.", "check_against_measurements": {"summary": "Against measurements on dense films and bulk glasses of oxides and oxynitrides, this method's mean error, and its root-mean-square error in a change, were: density 1% low and 5% (45 cases); Young's modulus 18% low and 21% (29 cases); index 1% high and 3% (34 cases); dielectric constant κ 3% low and 37% (76 cases); Tauc gap 13% low and 23% (31 cases, and 1 with no value). Over amorphous materials of all sorts, they were 1% high and 2% for 50 bond lengths, and 1% high and 13% for 53 coordination numbers. No formation energy or thermal conductivity was compared.", "properties": {"density": {"bar": "met", "least_change_taken_as_resolved": "12%"}, "Young's modulus": {"bar": "missed, with an error in a change of 21% (23% among films), against a bar of 11% and 64% for predicting no change", "least_change_taken_as_resolved": "26%"}, "refractive index": {"bar": "missed, with an error in a change of 4.1% among films, against a bar of 3.5% and 19% for predicting no change", "least_change_taken_as_resolved": "7%"}, "dielectric constant κ": {"bar": "missed, with an error in a change of 37% (45% among films), against a bar of 15% and 90% for predicting no change", "least_change_taken_as_resolved": "45%"}, "Tauc gap": {"bar": "missed, with an error in a change of 23%, against a bar of 9% and 39% for predicting no change", "least_change_taken_as_resolved": "26%"}, "mean bond length": {"bar": "missed, with an error in a change of 2.7% among films, against a bar of 2% and 22% for predicting no change", "least_change_taken_as_resolved": "4%"}, "mean coordination number": {"bar": "missed, with an error in a change of 13% (15% among films), against a bar of 10% and 69% for predicting no change", "least_change_taken_as_resolved": "17%"}}}, "density_g_per_cm3": {"mean": 2.711, "standard_error": 0.039, "cells": 6}, "youngs_modulus_gpa": {"mean": 82.017, "standard_error": 3.363, "cells": 6}, "refractive_index": {"mean": 1.603, "standard_error": 0.007, "cells": 4}, "static_dielectric_constant": {"mean": 7.197, "standard_error": 0.311, "cells": 4}, "tauc_gap_ev": {"mean": 6.178, "standard_error": 0.03, "cells": 4}, "mean_coordination": {"mean": 4.59, "standard_error": 0.048, "cells": 6}, "mean_bond_length_angstrom": {"mean": 1.938, "standard_error": 0.007, "cells": 6}, "formation_energy_ev_per_atom": {"mean": -3.182, "standard_error": 0.005, "cells": 6}, "neighbours": {"Al": {"O": {"number": 4.163, "median_distance_angstrom": 1.766}}, "Ca": {"O": {"number": 6.102, "median_distance_angstrom": 2.417}}, "O": {"Al": {"number": 0.978, "median_distance_angstrom": 1.766}, "Ca": {"number": 0.984, "median_distance_angstrom": 2.417}, "Si": {"number": 0.973, "median_distance_angstrom": 1.627}}, "Si": {"O": {"number": 4.0, "median_distance_angstrom": 1.627}}}, "spectrum": {"note": "Near and below the gap it includes the defect states that so fast a quench leaves.", "photon_energy_ev": [5.2, 5.7, 6.2, 6.7, 7.2, 7.7, 8.2, 8.7, 9.2], "epsilon_2": [0.002, 0.013, 0.045, 0.107, 0.237, 0.438, 0.751, 1.12, 1.555]}, "notes_on_the_results": {"remarks": ["HSE06's highest filled and lowest empty levels at Γ, which may be a defect's, lie 5.08, 5.18, 5.40, 5.54 eV apart in the cells. It puts the six levels on each side of the gap 1.18 eV further apart, on average, than r²SCAN does.", "Tauc's line is fitted to the cells' mean r²SCAN spectrum of independent electrons, raised by that much, where α is 30,000 to 200,000 cm⁻¹. α first reaches 10,000 cm⁻¹ at 6.30 eV and 100,000 cm⁻¹ at 7.80 eV.", "The cells' own indices are 1.618, 1.590, 1.590, 1.613, and those cells' mean density is 2.721 g/cm³."]}, "run_times": ["melt and quench on the learned potential PET-MAD-S 1.6, 6 runs (97 to 105 atoms): 4,331 to 4,930 s each on 4 vCPUs (AMD EPYC).", "r²SCAN+rVV10 relaxation in VASP, 6 runs (97 to 105 atoms): 235 to 1,511 s each on 16 vCPUs (AMD EPYC, Intel Xeon).", "r²SCAN response to a field in VASP, 4 runs (100 to 105 atoms): 984 to 1,825 s each on 16 vCPUs (AMD EPYC, Intel Xeon).", "r²SCAN+rVV10 force constants in VASP, 4 runs (100 to 105 atoms): 489 to 940 s each on 16 vCPUs (AMD EPYC, Intel Xeon).", "r²SCAN+rVV10 elastic constants in VASP, 6 runs (97 to 105 atoms): 611 to 1,204 s each on 16 vCPUs (AMD EPYC, Intel Xeon).", "HSE06 levels in VASP, 4 runs (100 to 105 atoms): 128 to 273 s each on 16 vCPUs (AMD EPYC, Intel Xeon).", "r²SCAN optical spectrum in VASP, 4 runs (100 to 105 atoms): 610 to 697 s each on 16 vCPUs (AMD EPYC, Intel Xeon).", "r²SCAN response to a field in VASP (again, by damped steps, as the Born charges had missed their sum rule) (105 atoms): 2,657 s on 16 vCPUs (AMD EPYC)."]}